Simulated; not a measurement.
{"step": "CH3CNCH3* → CH3CNCH2* + H*", "face": "NiSi(010)", "about": "Part of a network of reactions for the thermal atomic layer deposition of NiSi on itself. The slab was cut from the crystal at rev-vdW-DF2's lattice (a = 5.156, b = 3.364, c = 5.600 Å), and is 6.7 Å thick, with its lowest 40% of atoms held and Ni and Si outermost. In rev-vdW-DF2 its surface energy is 16% above that of the lowest face that was tried, (111), at chemical potentials midway between those of the film's equilibria with its two neighbouring solids. In rev-vdW-DF2's tests of this slab with Cl, CO and an adatom, a finer k-mesh than the energies' moved an energy of adsorption by up to 0.01 eV (0.9%), a wider cell (where the site was the same) by 0.05 eV (3.9%), and more held layers by 0.03 eV (2.3%), where the percentages are of those energies' mean size. Large adsorbates in the wide cell also shift the top atoms sideways, by up to 0.5 Å, which those tests don't cover. ", "method": "Plane-wave PAW DFT in our DFT code. rev-vdW-DF2 made the structures and vibrations, from starts that learned potentials proposed, and r²SCAN+rVV10, optB88-vdW and RPBE are single points on those structures. optB88-vdW is close kin to rev-vdW-DF2, so their agreement shows little, and RPBE has no dispersion, so it binds large fragments too weakly. A star marks what is adsorbed. Each fragment is alone in its cell on a clean face, where a film that grows is crowded and rough. Energies are electronic, with no zero-point energy unless they say so. The slab is Ni40Si40, with its lowest 32 atoms held, in a cell of 1.16 nm² by 22.5 Å, with a dipole correction. Its k-mesh is 2×2 shifted for structures and 3×3 shifted for energies, which are extrapolated from a Gaussian smearing of 0.2 eV. Each energy had a search for lower electronic states. rev-vdW-DF2's also tested for a magnet, and the other methods have spin only where it found one. Wavenumbers are with the slab held still, so by the reduced mass the stretch of a bond to one of its atoms is too low, by up to about half where that atom is much the lighter. Reactants and products are each at their lowest found, and apart, from runs that aren't among those timed here. Atoms count as bonded within 1.22 times the sum of their covalent radii plus 0.1 Å, and hollows of different stacking aren't told apart.", "search": "The learned potential PET-MAD began 18 scans and 40 guesses with the bonds half made, and refined the lowest, which it also tried at 24 other places. Another learned potential climbed from 32 copies of the lowest tops. DFT tried 2 of the lowest paths, and a lower one may exist. Moves between sites and conformers are taken to be faster than the step. One calculator jumped between all these structures, which is the likely cause of any warning on its trajectory's energy.", "known_errors": ["Against 15 barriers of small molecules on Ru, Rh, Ir and NiAl, derived from measurements (three are those of functionals that match molecular beams, one of them RPBE), the mean absolute error was 0.41 eV (46% of the mean size) in rev-vdW-DF2, 0.50 (55%) in r²SCAN+rVV10, 0.35 (39%) in optB88-vdW and 0.16 (18%) in RPBE. On average rev-vdW-DF2 put the 7 from the gas 0.56 eV (77%) too low, the 5 splittings on the surface 0.29 eV (31%) too low and the 3 recombinations 0.28 eV (22%) too high. In rev-vdW-DF2, 29 differences between them of over 0.2 eV (0.87 on average) were 58% off, and 86% had the right sign. So rev-vdW-DF2 missed our pass mark (0.2 eV and 25%, with differences under 50% off and 85% right in sign). RPBE met it. Trends between faces are barely tested. No measured case had a halogen, a precursor or a large ligand, or was on Mo or a silicide.", "A random 162 steps were searched again on PET-MAD alone, about three times as hard and from another seed. In rev-vdW-DF2 its top was over 0.1 eV lower (about 14% of a typical barrier) in 24, and that much higher in 11. Only 10 of the lower ones were converged saddles that lead to the products, and those were at most 0.5 eV lower.", "As a test of the program alone, VASP made r²SCAN+rVV10 single points on the same structures for 1099 steps of smaller fragments without spin. Its barriers differed from our DFT code's by a mean 0.004 eV (0.6% of their mean size), and by at most 0.03."], "outcome": "The top is a saddle that was converged on DFT's forces, with a negative curvature along its mode. DFT relaxations from its two sides gave the structures before and after it. Those could stop at 0.05 eV/Å, so either may be a shelf and no true minimum.", "top_above_the_reactants_eV": {"rev-vdW-DF2": 0.87, "r²SCAN+rVV10": 0.86, "optB88-vdW": 0.93, "RPBE": 1.08, "range": "0.22 eV, 24% of their mean size (0.07 eV without RPBE)"}, "reaction_energy_eV": {"rev-vdW-DF2": 0.18, "r²SCAN+rVV10": 0.05, "optB88-vdW": 0.23, "RPBE": 0.45, "range": "0.40 eV, 176% of their mean size (0.18 eV without RPBE)", "signs": "agree"}, "rates": {"about": "By transition-state theory, at kT/h over the highest in free energy of the top and the two sides, with no tunnelling, diffusion or count of equivalent paths. Where two fragments meet, a constant is per site, and is to be multiplied by both coverages. The adsorbate's atoms vibrate harmonically on a rigid slab, with imaginary modes and those under 50 cm⁻¹ raised to that, which understates the entropy of what is loosely bound.", "°C": [200, 300, 400], "forward": {"rev-vdW-DF2_zero_point_change_to_the_top_eV": -0.16, "rev-vdW-DF2_prefactor_over_the_top_at_300_°C_per_s": "6.0e+11", "log10_rate_constant_per_s": {"rev-vdW-DF2": [4.2, 5.5, 6.5], "r²SCAN+rVV10": [4.4, 5.7, 6.6], "optB88-vdW": [3.6, 5.0, 6.1], "RPBE": [2.0, 3.7, 4.9], "range": [2.4, 2.0, 1.7], "range_without_RPBE": [0.8, 0.7, 0.5]}}, "backward": {"rev-vdW-DF2_zero_point_change_to_the_top_eV": -0.03, "rev-vdW-DF2_prefactor_over_the_top_at_300_°C_per_s": "5.2e+12", "log10_rate_constant_per_s": {"rev-vdW-DF2": [5.7, 6.9, 7.8], "r²SCAN+rVV10": [4.4, 5.9, 6.9], "optB88-vdW": [5.5, 6.8, 7.7], "RPBE": [6.3, 7.4, 8.2], "range": [1.9, 1.5, 1.3], "range_without_RPBE": [1.3, 1.0, 0.9]}}}, "in_rev-vdW-DF2": {"apart": {"CH3CNCH3*": "C to 1 Si; N to 1 Si", "CH3CNCH2*": "C to 1 Si; N to 1 Si; C to 1 Ni and 1 Si", "H*": "H to 1 Si"}, "along_the_path": {"before": {"eV_against_the_top_on_the_structures_mesh": -0.85, "parting_C7–H10_Å": 1.1, "bonded": "C to 1 Si; N to 1 Si"}, "top": {"eV_against_the_top_on_the_structures_mesh": 0.0, "parting_C7–H10_Å": 1.6, "bonded": "C to 1 Ni and 1 Si; N to 1 Si; H to 1 Si"}, "after": {"eV_against_the_top_on_the_structures_mesh": -0.34, "parting_C7–H10_Å": 2.81, "bonded": "C to 1 Ni and 1 Si; N to 1 Si; H to 1 Si"}}, "at_the_top": {"bonds_to_the_slab_Å": {"C5–Si(s)": [1.88], "C5–Ni(s)": [2.17], "N6–Si(s)": [1.84], "H10–Si(s)": [1.65]}, "own_bonds_Å": {"C1–C5": 1.51, "C5–N6": 1.41, "N6–C7": 1.35}, "bader_charge_e": -1.54, "bader_charges_e": {"C1": 0.02, "C5": -0.38, "N6": -1.43, "C7": 0.45}, "work_function_eV": {"clean": 5.01, "with_it": 4.32}, "d_band_centre_of_the_bonded_atoms_when_clean_eV": -1.77, "largest_move_of_a_slab_atom_Å": 0.13, "wavenumbers_cm-1": "794i 119 183 229 254 305 334 373 398 487 568 673 877 919 969 984 1083 1096 1200 1257 1343 1362 1412 1430 1454 2893 2949 2999 3014 3114", "structure_Å": "C1 0.00 0.00 2.75; H2 -0.74 -0.20 3.55; H3 0.61 0.87 3.06; H4 0.68 -0.86 2.68; C5 -0.69 0.22 1.43; N6 -1.72 1.19 1.42; C7 -1.80 2.21 2.29; H8 -1.19 2.20 3.20; H9 -2.76 2.73 2.33; H10 -1.15 3.44 1.52; Si(s) -0.63 -1.06 0.05; Ni(s) 0.83 0.67 -0.04; Si(s) -2.72 1.46 -0.10; Si(s) -0.61 4.06 0.09"}}, "run_times": ["a search for a fragment's poses with the learned potential PET-MAD (90 atoms): 816 s on 16 vCPUs (Intel Xeon).", "a search for a step's saddles with the learned potential PET-MAD (90 atoms): 501 s on 16 vCPUs (AMD EPYC).", "rev-vdW-DF2 search for a saddle and its ends in our DFT code, with the learned potential PET-MAD choosing the steps (90 atoms): 1,050 s on 16 vCPUs (Intel Xeon).", "rev-vdW-DF2 relaxation of a slab in our DFT code (80 atoms): 40 s on 16 vCPUs (Intel Xeon).", "rev-vdW-DF2 single point on a slab in our DFT code, with a search for lower electronic states, 3 runs (80 to 90 atoms): 25 to 648 s each on 16 vCPUs (AMD EPYC, Intel Xeon).", "r²SCAN+rVV10 single point on a slab in our DFT code, with a search for lower electronic states, 2 runs (80 to 90 atoms): 146 to 243 s each on 16 vCPUs (AMD EPYC, Intel Xeon).", "optB88-vdW single point on a slab in our DFT code, with a search for lower electronic states, 2 runs (80 to 90 atoms): 48 to 72 s each on 16 vCPUs (Intel Xeon).", "RPBE single point on a slab in our DFT code, with a search for lower electronic states, 2 runs (80 to 90 atoms): 28 to 35 s each on 16 vCPUs (AMD EPYC).", "searches for saddles and their ends with a learned potential, and not DFT (90 atoms): 34 s on one shared H100.", "rev-vdW-DF2 force constants of an adsorbate by finite differences in our DFT code, 2 runs (90 atoms): 612 to 686 s each on 16 vCPUs (AMD EPYC, Intel Xeon)."]}